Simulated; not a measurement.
{"material": "amorphous Sn₆₂In₂₁Al₁₇ oxide", "family": "amorphous oxide semiconductors", "design": {"base": "Sn", "second": "In", "second_percent": 21, "third": "Al", "third_percent": 17, "fourth": null, "fourth_percent": 0}, "nominal_atomic_percent": {"Al": 6.05, "In": 7.47, "O": 64.41, "Sn": 22.06}, "method": "One cell of this glass, which learned potentials quenched from the melt and DFT then relaxed. One cell's values scatter about the glass's. Springs kept the hot anions from pairing. So fast a quench leaves more disorder than a real glass has, and the composition may really crystallise or unmix. VASP then calculated the cells in r²SCAN+rVV10 at one k-point, without spin. A cell counts as relaxed if no force is over 0.15 eV/Å. A learned potential proposes how the ions follow a strain or a field, and directions in which it slides are pinned. That can leave one cell's modulus a fifth too high. The moduli are Voigt's averages, an upper bound. Neighbours are counted within 1.32 times the cation's usual distance to its three nearest anions, and their means are over the cations. The mean bond length averages each kind of bond's median. The formation energy is from the elements' crystals and molecules, whose runs had their own cutoff and k-meshes, with no correction. The electrons' responses are plain r²SCAN's. ε∞ is from our DFT code, by perturbation theory on a 3×3×3 mesh, with the cells as VASP had relaxed them. The ions' part of κ is VASP's, with Born charges from a finite field at one k-point. The spectrum is VASP's, of independent electrons on a 3×3×3 mesh, with the empty bands raised by HSE06's shift. Tauc's line is fitted where α is 30,000 to 200,000 per cm, and no gap is given where it ends well below the cells' lowest transitions. The index is at 633 nm, from our DFT code's ε∞, with that spectrum's dispersion.", "check_against_measurements": {"summary": "Against measurements on dense films and bulk glasses of oxides and oxynitrides, this method's mean error, and its root-mean-square error in a change, were: density 1% low and 5% (45 cases); Young's modulus 18% low and 21% (29 cases); index 1% high and 3% (34 cases); dielectric constant κ 3% low and 37% (76 cases); Tauc gap 13% low and 23% (31 cases, and 1 with no value). Over amorphous materials of all sorts, they were 1% high and 2% for 50 bond lengths, and 1% high and 13% for 53 coordination numbers. No formation energy or thermal conductivity was compared. Those cases had ε∞ from VASP's finite field at one k-point, so the index and κ with our DFT code's ε∞ haven't been compared with measurements.", "properties": {"density": {"bar": "met", "least_change_taken_as_resolved": "12%"}, "Young's modulus": {"bar": "missed, with an error in a change of 21% (23% among films), against a bar of 11% and 64% for predicting no change", "least_change_taken_as_resolved": "26%"}, "refractive index": {"bar": "missed, with an error in a change of 4.1% among films, against a bar of 3.5% and 19% for predicting no change", "least_change_taken_as_resolved": "7%"}, "dielectric constant κ": {"bar": "missed, with an error in a change of 37% (45% among films), against a bar of 15% and 90% for predicting no change", "least_change_taken_as_resolved": "57%"}, "mean bond length": {"bar": "missed, with an error in a change of 2.7% among films, against a bar of 2% and 22% for predicting no change", "least_change_taken_as_resolved": "4%"}, "mean coordination number": {"bar": "missed, with an error in a change of 13% (15% among films), against a bar of 10% and 69% for predicting no change", "least_change_taken_as_resolved": "17%"}}}, "atoms_in_the_cell": {"Al": 6, "In": 8, "O": 65, "Sn": 22}, "density_g_per_cm3": 6.222, "youngs_modulus_gpa": 130.83, "mean_coordination": 5.722, "mean_bond_length_angstrom": 2.059, "formation_energy_ev_per_atom": -1.971, "static_dielectric_constant": 14.996, "refractive_index": 2.073, "bulk_modulus_gpa": 118.734, "shear_modulus_gpa": 49.694, "electronic_dielectric_constant": 4.11, "hse06_gap_between_levels_at_gamma_ev": 2.564, "failures": [], "structure_from_the_learned_potential": {"cubic_cell_side_angstrom": 10.803, "positions_angstrom": {"Al": [[3.182, 5.284, 4.177], [2.907, 5.476, 9.054], [6.035, 4.194, 5.76], [5.278, 4.083, 8.981], [2.212, 7.35, 2.431], [0.954, 1.028, 9.468]], "In": [[5.403, 0.215, 5.499], [4.831, 8.28, 8.207], [2.317, 9.515, 0.164], [5.668, 10.178, 2.153], [8.239, 4.649, 0.516], [0.017, 1.942, 4.262], [0.05, 8.725, 4.559], [9.798, 3.427, 8.998]], "O": [[5.136, 5.365, 4.59], [3.28, 6.991, 5.028], [9.375, 5.511, 9.519], [0.928, 3.009, 2.639], [6.932, 4.466, 9.647], [5.551, 2.222, 9.322], [3.499, 4.135, 2.884], [1.32, 7.84, 0.991], [3.729, 9.593, 1.717], [4.523, 5.502, 9.974], [6.021, 8.067, 6.385], [2.57, 4.678, 5.717], [1.374, 0.065, 1.873], [4.665, 10.228, 7.321], [0.864, 2.703, 8.763], [3.816, 9.428, 9.593], [10.481, 4.122, 4.701], [3.383, 6.862, 7.976], [0.265, 1.683, 0.21], [8.545, 1.658, 8.492], [6.975, 8.848, 1.332], [7.252, 10.721, 6.488], [8.408, 3.855, 2.592], [0.904, 10.781, 4.57], [9.744, 9.238, 2.741], [8.55, 10.758, 0.177], [5.944, 4.923, 7.396], [2.023, 5.586, 10.615], [3.875, 6.785, 2.249], [3.405, 0.554, 5.004], [1.592, 8.968, 6.653], [8.802, 9.256, 8.557], [1.148, 2.134, 5.978], [8.71, 2.762, 10.747], [3.539, 1.298, 2.442], [9.537, 1.195, 2.644], [1.394, 5.194, 7.952], [6.291, 10.535, 9.77], [6.39, 1.539, 1.386], [3.604, 3.946, 8.372], [0.672, 7.556, 8.856], [0.195, 6.824, 5.725], [8.836, 4.172, 7.218], [9.539, 6.479, 3.596], [1.629, 5.879, 3.214], [9.689, 9.284, 6.175], [10.307, 5.271, 1.046], [6.059, 2.448, 6.27], [6.129, 3.106, 3.762], [8.473, 6.861, 6.863], [0.4, 10.09, 10.177], [1.859, 8.596, 3.573], [6.617, 0.388, 3.723], [6.765, 7.623, 8.991], [6.923, 7.263, 3.748], [5.722, 4.473, 1.529], [7.559, 4.843, 5.062], [8.796, 1.949, 4.976], [9.271, 7.894, 0.302], [3.046, 1.45, 7.62], [3.531, 3.179, 0.562], [4.779, 9.382, 4.067], [7.495, 6.206, 1.551], [2.64, 0.871, 10.235], [0.544, 0.266, 7.881]], "Sn": [[2.091, 3.358, 7.223], [2.757, 10.36, 3.367], [10.779, 9.182, 8.041], [1.993, 2.03, 1.207], [10.241, 10.77, 1.22], [9.394, 5.511, 5.608], [7.631, 5.737, 8.299], [7.851, 8.837, 6.814], [0.15, 6.663, 10.545], [3.79, 5.211, 1.009], [1.965, 6.648, 6.586], [6.828, 5.162, 3.173], [1.943, 0.263, 6.372], [5.16, 7.519, 4.64], [7.77, 1.952, 3.168], [7.9, 1.85, 6.687], [7.3, 1.458, 10.217], [7.711, 9.011, 10.251], [10.773, 4.829, 2.883], [4.852, 2.765, 2.212], [8.474, 7.758, 2.286], [4.334, 0.556, 8.977]]}}, "structure_relaxed_by_dft": {"cubic_cell_side_angstrom": 10.809, "positions_angstrom": {"Al": [[3.181, 5.28, 4.192], [2.913, 5.476, 9.055], [6.035, 4.202, 5.763], [5.282, 4.081, 8.983], [2.212, 7.352, 2.431], [0.964, 1.034, 9.46]], "In": [[5.413, 0.219, 5.506], [4.845, 8.281, 8.223], [2.32, 9.52, 0.164], [5.676, 10.182, 2.154], [8.237, 4.65, 0.526], [0.013, 1.941, 4.259], [0.048, 8.73, 4.547], [9.807, 3.42, 9.02]], "O": [[5.143, 5.373, 4.588], [3.283, 6.986, 5.035], [9.379, 5.512, 9.527], [0.917, 3.014, 2.628], [6.934, 4.458, 9.659], [5.553, 2.225, 9.327], [3.504, 4.152, 2.884], [1.317, 7.842, 0.99], [3.735, 9.617, 1.711], [4.528, 5.502, 9.975], [6.03, 8.068, 6.392], [2.585, 4.663, 5.724], [1.368, 0.074, 1.868], [4.709, 10.237, 7.333], [0.868, 2.708, 8.758], [3.802, 9.431, 9.585], [10.486, 4.122, 4.711], [3.39, 6.868, 7.986], [0.259, 1.689, 0.192], [8.542, 1.656, 8.506], [6.983, 8.852, 1.336], [7.283, 10.737, 6.479], [8.411, 3.855, 2.6], [0.901, 10.783, 4.57], [9.751, 9.24, 2.732], [8.553, 10.764, 0.163], [5.953, 4.925, 7.403], [2.021, 5.586, 10.614], [3.877, 6.803, 2.233], [3.409, 0.544, 5.012], [1.607, 8.975, 6.682], [8.797, 9.251, 8.556], [1.154, 2.139, 5.97], [8.707, 2.76, 10.767], [3.517, 1.322, 2.461], [9.536, 1.194, 2.637], [1.402, 5.202, 7.949], [6.284, 10.536, 9.792], [6.384, 1.544, 1.384], [3.607, 3.939, 8.377], [0.639, 7.542, 8.84], [0.2, 6.825, 5.72], [8.844, 4.162, 7.225], [9.538, 6.479, 3.601], [1.633, 5.879, 3.212], [9.702, 9.273, 6.175], [10.309, 5.273, 1.051], [6.066, 2.455, 6.279], [6.124, 3.101, 3.771], [8.471, 6.862, 6.87], [0.406, 10.092, 10.164], [1.868, 8.604, 3.57], [6.624, 0.383, 3.726], [6.768, 7.613, 9.016], [6.936, 7.281, 3.76], [5.728, 4.476, 1.532], [7.567, 4.842, 5.065], [8.802, 1.946, 4.977], [9.276, 7.893, 0.303], [3.043, 1.435, 7.627], [3.532, 3.186, 0.561], [4.783, 9.385, 4.071], [7.495, 6.21, 1.557], [2.644, 0.878, 10.243], [0.531, 0.277, 7.875]], "Sn": [[2.096, 3.359, 7.222], [2.756, 10.377, 3.364], [10.784, 9.196, 8.059], [1.987, 2.036, 1.2], [10.242, 10.779, 1.21], [9.401, 5.516, 5.619], [7.638, 5.738, 8.315], [7.862, 8.846, 6.805], [0.146, 6.664, 10.549], [3.799, 5.22, 1.005], [1.963, 6.678, 6.601], [6.833, 5.164, 3.18], [1.937, 0.264, 6.369], [5.165, 7.529, 4.647], [7.771, 1.951, 3.169], [7.915, 1.872, 6.695], [7.297, 1.462, 10.226], [7.715, 9.01, 10.258], [10.774, 4.832, 2.891], [4.848, 2.772, 2.219], [8.475, 7.761, 2.289], [4.336, 0.555, 8.98]]}}, "run_times": ["r²SCAN response to a field in our DFT code, 4 runs (101 to 104 atoms): 26 to 29 s each on one H100."]}